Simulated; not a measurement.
{"material": "amorphous SiO₂/largely crystalline HfO₂ with an oxide layer of 75% Ta and 25% Ce", "family": "dipole layers between amorphous silica and largely crystalline hafnia", "design": {"dopant": "Ce", "codopant": "Ta", "share": 75}, "added_cations_1e14_per_cm2": {"Ce": 1.81, "Ta": 5.44}, "method": "Learned potentials made this structure. NEP89 quenched the two films, and PET-MAD relaxed them, and then, with every mass set to 25 u, melted the middle of the stack at 5000 K, held it at 3200 K for 4.5 ps, cooled it to 1400 K in 9 ps and then to 100 K, and relaxed it. r²SCAN at 500 eV (PAW, Γ point, dipole correction) then relaxed it for up to 12 steps, towards 0.12 eV/Å. Atoms tagged 0 stayed where the potentials put them, and those tagged 2 moved as one body. The undoped stacks' and crystalline oxides' values were calculated beforehand in the DFT code, with the same PAW files. A threshold shift is the vacuum step of a blank, which is the same stack with a layer of HfO₂, less this stack's.", "check_against_measurements": "This method missed its check: for six elements, differences between mean shifts were 0.32 V off, where 0.25 was allowed and predicting no change gives 0.44. That supports a large change's direction, and not its size. The other quantities are unchecked. No measured shift was compared for Ce.", "limits": "There is no silicon channel, gate metal or fixed charge, and the layer was put at the interface by hand. The potentials have no explicit long-range electrostatics. PET-MAD's energies favour large dipoles more than r²SCAN's do, so it probably exaggerates differences between layers. The slab's free faces can set its gap. The melt's height is fixed by an assumed volume for each oxide, which the added thickness mostly repeats.", "note": "This is one small glass. Its step scatters from glass to glass by 0.6 to 1.2 V, depending on the layer, so only the mean of many is a prediction. A state's shares are as the DFT code divides it among the atoms, and another division would give other shares.", "zero_of_the_shifts": "The blank only adds HfO₂ to HfO₂, which should shift nothing, yet its vacuum step lies 0.26 ± 0.05 V from that of the stack with no layer, for an unknown cause. So the zero of these shifts is unsure by about that much, and those from the blank were mostly more negative than the measured ones.", "threshold_shift_of_all_cells_V": {"mean": -0.377, "standard_error": 0.063, "cells": 125, "mean_from_the_stack_with_no_layer": -0.113}, "r2SCAN": {"vacuum_step_hafnia_less_silica_eV": -1.796, "slab_gap_eV": 1.554, "highest_filled_state_shares": {"Si": 0.0, "O": 0.95, "Hf": 0.03, "Ta": 0.02, "Ce": 0.0}, "lowest_empty_state_shares": {"Si": 0.0, "O": 0.04, "Hf": 0.0, "Ta": 0.0, "Ce": 0.96}, "threshold_shift_V": 0.549, "largest_force_left_eV_per_angstrom": 0.11, "dopants": {"Ce": {"effective_coordination_number": 4.93, "oxygen_bond_angstrom": 2.249, "share_of_its_oxygens_on_Si": 0.6, "share_of_its_oxygens_on_Hf": 0.2}, "Ta": {"effective_coordination_number": 4.97, "oxygen_bond_angstrom": 1.918, "share_of_its_oxygens_on_Si": 0.15, "share_of_its_oxygens_on_Hf": 0.58}}, "Si_O_Si_bridges": 44, "oxygens_on_one_Si": 8, "O_O_bonds": 0}, "structure_from_the_learned_potentials": {"cell_angstrom": [10.5, 10.5, 30.0], "elements": "Si O O O O O O Si O Si O O Si O Si Si O O O O O O O Si O Si Si Si O Si O O Si O Si O O O Si Si O O O O O O Si Si O O O O O O Si Si O O O O O Si Si O O O O Si O Si O Si Hf O O Hf O O Hf Hf Hf O O Hf O O Hf O O O O O O Hf Hf O O Hf O O O O O O O O Hf O O Hf O O Hf Hf O O Hf O O O O O O Hf O Hf O O O Hf O O O Hf Hf Hf Hf O O O O O Hf Hf Ta O O Ce O O O O O Ta O O O Ce O O Ta O Ta O O O O Ta O O Ta", "tags": "111010101010111010011001010101100011111010010110000111001101001101000001211112221112221121212212111211121112221221221211222121111212212121212222111111111111111111111111111", "positions_angstrom": [[6.994, 4.315, 12.169], [3.311, 10.061, 10.265], [4.764, 6.81, 13.845], [4.388, 4.452, 6.283], [2.936, 5.723, 12.319], [7.135, 4.186, 6.216], [9.466, 1.182, 13.702], [8.097, 5.47, 6.591], [7.591, 4.435, 10.647], [2.338, 1.19, 6.027], [6.51, 1.328, 10.0], [5.652, 2.505, 7.66], [5.692, 7.823, 9.827], [6.903, 6.763, 10.03], [1.952, 6.98, 12.708], [0.326, 8.301, 8.652], [9.982, 1.018, 11.125], [5.387, 7.601, 8.26], [7.51, 8.94, 7.194], [7.592, 0.121, 12.112], [5.402, 4.695, 12.144], [2.685, 3.723, 7.995], [7.8, 0.941, 7.784], [0.706, 2.078, 11.22], [9.202, 10.196, 5.638], [6.294, 0.209, 11.164], [0.176, 9.542, 5.97], [4.328, 5.422, 13.107], [9.549, 5.746, 5.89], [3.489, 0.977, 10.993], [0.515, 6.887, 11.967], [5.148, 8.707, 5.999], [6.307, 1.23, 8.432], [0.181, 9.492, 7.584], [2.932, 8.534, 10.523], [7.408, 7.833, 14.408], [9.766, 8.228, 9.904], [4.218, 7.539, 10.43], [7.283, 5.334, 9.333], [5.132, 10.328, 6.255], [9.902, 3.816, 16.14], [1.743, 5.409, 6.055], [5.978, 4.854, 8.497], [2.135, 1.422, 11.815], [0.517, 6.892, 7.862], [3.543, 2.005, 9.725], [8.311, 6.754, 13.637], [0.481, 6.482, 6.288], [0.49, 7.967, 5.502], [2.345, 2.781, 5.57], [3.814, 0.568, 5.71], [6.154, 9.255, 10.438], [1.761, 8.303, 9.45], [3.683, 1.854, 14.548], [2.765, 4.144, 6.425], [6.256, 7.944, 6.93], [0.208, 3.283, 12.162], [1.474, 9.434, 18.722], [8.501, 5.274, 8.166], [4.887, 0.772, 11.834], [6.557, 0.323, 5.592], [7.849, 10.387, 6.523], [9.203, 0.296, 12.37], [7.824, 7.34, 17.275], [1.267, 0.123, 5.398], [0.992, 2.539, 9.692], [5.297, 0.058, 7.881], [2.272, 2.344, 8.74], [1.971, 1.234, 7.611], [5.749, 4.013, 7.106], [7.004, 6.656, 6.311], [9.857, 7.965, 11.532], [9.884, 2.178, 24.167], [4.469, 0.43, 20.703], [7.005, 3.881, 21.001], [0.386, 5.742, 20.468], [6.987, 0.462, 20.824], [3.486, 3.926, 24.594], [2.043, 7.425, 23.072], [4.634, 5.675, 24.16], [3.044, 3.928, 19.21], [6.919, 9.059, 19.159], [4.44, 7.341, 20.634], [9.882, 5.677, 24.176], [5.884, 5.676, 22.575], [5.926, 0.424, 24.541], [0.345, 2.203, 20.503], [1.754, 3.901, 20.869], [8.734, 7.428, 24.602], [2.324, 3.843, 16.936], [8.737, 0.434, 24.602], [1.732, 0.443, 20.896], [8.735, 3.926, 24.597], [4.632, 9.172, 24.166], [0.329, 9.251, 20.401], [0.633, 9.17, 22.59], [9.688, 0.542, 20.356], [0.387, 2.447, 17.185], [3.672, 9.459, 14.532], [0.677, 3.928, 24.54], [6.984, 7.306, 20.948], [4.194, 5.6, 18.86], [9.623, 3.958, 20.957], [3.161, 9.174, 22.778], [9.746, 7.476, 20.671], [0.23, 7.439, 17.264], [3.035, 7.304, 19.017], [8.413, 2.178, 22.778], [0.677, 0.427, 24.54], [7.299, 7.427, 23.069], [9.708, 2.871, 18.802], [3.485, 7.425, 24.593], [9.884, 9.176, 24.177], [5.548, 5.642, 20.483], [8.412, 9.179, 22.791], [3.158, 5.675, 22.777], [8.053, 0.29, 18.918], [0.64, 2.176, 22.585], [4.475, 3.912, 20.74], [4.206, 2.212, 18.952], [0.632, 5.68, 22.589], [3.164, 2.174, 22.784], [5.926, 3.932, 24.541], [5.643, 2.147, 20.449], [3.486, 0.423, 24.597], [5.493, 9.129, 20.51], [1.641, 2.145, 18.875], [9.413, 5.566, 19.016], [5.404, 8.277, 16.172], [7.3, 0.428, 23.074], [1.762, 7.496, 20.753], [8.411, 5.678, 22.787], [5.925, 7.422, 24.536], [8.202, 7.332, 19.28], [7.297, 3.928, 23.069], [3.071, 0.425, 19.188], [4.632, 2.175, 24.173], [9.377, 9.09, 18.79], [5.886, 2.182, 22.59], [6.999, 5.455, 19.064], [0.676, 7.427, 24.55], [5.886, 9.171, 22.584], [2.048, 3.925, 23.068], [2.049, 0.424, 23.07], [8.282, 3.999, 19.522], [7.613, 5.302, 13.34], [9.619, 6.258, 14.497], [0.642, 5.917, 15.996], [1.335, 9.701, 15.739], [7.219, 2.328, 19.018], [8.533, 7.269, 12.114], [7.296, 10.373, 17.048], [4.08, 4.499, 14.431], [3.878, 7.741, 15.261], [1.376, 1.819, 15.477], [1.669, 5.609, 18.928], [2.989, 7.178, 16.84], [9.457, 3.321, 13.854], [7.563, 2.946, 12.783], [2.505, 8.372, 12.077], [0.022, 9.352, 17.004], [4.039, 9.125, 18.993], [2.706, 3.416, 15.12], [9.949, 0.701, 17.427], [3.387, 0.488, 17.116], [9.955, 9.346, 12.381], [9.206, 9.124, 15.756], [2.814, 0.396, 15.427], [2.03, 7.09, 14.342], [1.312, 4.313, 14.347], [7.318, 8.676, 16.169]]}, "structure_after_r2SCAN": {"cell_angstrom": [10.5, 10.5, 30.0], "elements": "Si O O O O O O Si O Si O O Si O Si Si O O O O O O O Si O Si Si Si O Si O O Si O Si O O O Si Si O O O O O O Si Si O O O O O O Si Si O O O O O Si Si O O O O Si O Si O Si Hf O O Hf O O Hf Hf Hf O O Hf O O Hf O O O O O O Hf Hf O O Hf O O O O O O O O Hf O O Hf O O Hf Hf O O Hf O O O O O O Hf O Hf O O O Hf O O O Hf Hf Hf Hf O O O O O Hf Hf Ta O O Ce O O O O O Ta O O O Ce O O Ta O Ta O O O O Ta O O Ta", "tags": "111010101010111010011001010101100011111010010110000111001101001101000001211112221112221121212212111211121112221221221211222121111212212121212222111111111111111111111111111", "positions_angstrom": [[6.796, 4.074, 11.977], [3.173, 9.995, 10.547], [4.454, 6.314, 13.787], [4.388, 4.452, 6.283], [2.694, 5.36, 12.107], [7.135, 4.186, 6.216], [9.413, 1.073, 13.644], [8.097, 5.47, 6.591], [7.535, 4.314, 10.549], [2.338, 1.19, 6.027], [6.51, 1.325, 9.999], [5.652, 2.505, 7.66], [5.67, 7.8, 9.829], [6.88, 6.729, 10.039], [1.742, 6.618, 12.553], [0.326, 8.301, 8.652], [10.066, 0.874, 11.108], [5.387, 7.601, 8.26], [7.51, 8.94, 7.194], [7.622, -0.006, 12.027], [5.205, 4.425, 11.916], [2.685, 3.723, 7.995], [7.8, 0.941, 7.784], [0.677, 2.055, 11.198], [9.202, 10.196, 5.638], [6.288, 0.193, 11.145], [0.176, 9.542, 5.97], [4.063, 4.991, 12.912], [9.549, 5.746, 5.89], [3.461, 0.974, 11.057], [0.309, 6.629, 11.818], [5.148, 8.707, 5.999], [6.307, 1.23, 8.432], [0.181, 9.492, 7.584], [2.872, 8.437, 10.585], [6.997, 7.413, 14.28], [9.722, 8.18, 9.874], [4.2, 7.508, 10.444], [7.281, 5.321, 9.311], [5.132, 10.328, 6.255], [9.602, 3.43, 16.041], [1.743, 5.409, 6.055], [5.978, 4.854, 8.497], [2.13, 1.536, 11.866], [0.517, 6.892, 7.862], [3.519, 1.912, 9.722], [8.084, 6.498, 13.529], [0.481, 6.482, 6.288], [0.49, 7.967, 5.502], [2.345, 2.781, 5.57], [3.814, 0.568, 5.71], [6.096, 9.251, 10.406], [1.754, 8.307, 9.441], [3.448, 1.316, 14.572], [2.765, 4.144, 6.425], [6.256, 7.944, 6.93], [0.023, 3.232, 12.073], [0.956, 9.005, 18.589], [8.501, 5.274, 8.166], [4.899, 0.781, 11.836], [6.557, 0.323, 5.592], [7.849, 10.387, 6.523], [9.223, 0.159, 12.315], [7.449, 6.827, 17.12], [1.267, 0.123, 5.398], [0.984, 2.532, 9.682], [5.297, 0.058, 7.881], [2.272, 2.344, 8.74], [1.971, 1.234, 7.611], [5.749, 4.013, 7.106], [7.004, 6.656, 6.311], [9.743, 7.831, 11.486], [9.344, 1.675, 24.012], [3.963, -0.073, 20.573], [6.488, 3.384, 20.846], [-0.105, 5.235, 20.299], [6.468, -0.056, 20.671], [2.946, 3.424, 24.439], [1.503, 6.923, 22.917], [4.094, 5.172, 24.005], [2.589, 3.437, 19.01], [6.415, 8.543, 18.99], [3.928, 6.832, 20.525], [9.342, 5.175, 24.02], [5.344, 5.173, 22.42], [5.386, -0.078, 24.386], [-0.145, 1.722, 20.333], [1.234, 3.398, 20.679], [8.194, 6.926, 24.447], [2.372, 3.517, 16.801], [8.197, -0.069, 24.447], [1.211, -0.016, 20.744], [8.195, 3.423, 24.442], [4.092, 8.67, 24.01], [-0.198, 8.775, 20.254], [0.093, 8.668, 22.435], [9.181, 0.065, 20.192], [-0.174, 1.873, 17.019], [3.327, 8.95, 14.484], [0.137, 3.426, 24.385], [6.468, 6.81, 20.795], [3.721, 5.13, 18.725], [9.1, 3.443, 20.826], [2.621, 8.671, 22.623], [9.243, 6.978, 20.519], [-0.196, 6.973, 17.166], [2.553, 6.796, 18.91], [7.873, 1.676, 22.623], [0.137, -0.075, 24.385], [6.759, 6.925, 22.913], [9.22, 2.394, 18.65], [2.945, 6.923, 24.438], [9.344, 8.674, 24.022], [5.051, 5.146, 20.333], [7.872, 8.677, 22.636], [2.618, 5.173, 22.622], [7.542, -0.213, 18.76], [0.1, 1.674, 22.43], [3.973, 3.416, 20.571], [3.711, 1.698, 18.82], [0.092, 5.178, 22.433], [2.624, 1.672, 22.628], [5.386, 3.43, 24.385], [5.137, 1.642, 20.301], [2.946, -0.079, 24.441], [4.994, 8.62, 20.361], [1.143, 1.661, 18.624], [8.921, 5.062, 18.89], [5.007, 7.708, 16.166], [6.76, -0.074, 22.919], [1.245, 6.976, 20.587], [7.871, 5.176, 22.632], [5.385, 6.919, 24.381], [7.713, 6.828, 19.138], [6.757, 3.426, 22.913], [2.58, -0.074, 19.065], [4.092, 1.673, 24.018], [8.884, 8.6, 18.655], [5.346, 1.679, 22.435], [6.509, 4.958, 18.911], [0.136, 6.925, 24.395], [5.346, 8.669, 22.428], [1.508, 3.423, 22.912], [1.509, -0.078, 22.914], [7.781, 3.499, 19.386], [7.421, 5.06, 13.13], [9.35, 5.916, 14.404], [0.412, 5.47, 15.936], [0.908, 9.298, 15.686], [6.724, 1.826, 18.877], [8.401, 7.2, 12.109], [6.817, 9.89, 16.888], [3.806, 3.918, 14.1], [3.514, 7.226, 15.172], [1.143, 1.418, 15.52], [1.168, 5.094, 18.722], [2.514, 6.678, 16.713], [9.19, 3.222, 13.701], [7.335, 2.701, 12.599], [2.355, 8.035, 12.063], [-0.442, 8.858, 16.887], [3.514, 8.606, 18.899], [2.497, 2.931, 15.042], [9.358, 0.198, 17.288], [3.098, -0.126, 17.05], [9.941, 9.188, 12.363], [8.779, 8.663, 15.603], [2.482, -0.105, 15.387], [1.742, 6.623, 14.196], [1.056, 3.899, 14.375], [6.889, 8.18, 16.057]]}, "run_times": ["melt and quench of 2 cells with the learned potential PET-MAD, 64 runs (171 atoms): 2,213 to 5,624 s each on 4 vCPUs (AMD EPYC, Intel Xeon).", "r²SCAN relaxation, 128 runs (171 atoms): 453 to 12,162 s each on 16 vCPUs (AMD EPYC, Intel Xeon).", "HSE06 single point, 4 runs (171 atoms): 829 to 1,451 s each on 16 vCPUs (Intel Xeon)."]}